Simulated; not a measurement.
{"formula": "BaSr2AlO4F", "space_group": "I4/mcm", "property": "point defect", "of": {"defect": "O vacancy"}, "method": {"name": "DD-RSH-CAM supercell at one k-point, with the atoms held where r²SCAN left them after a search in PBEsol, and corrected for its size", "program": "VASP 6.6.1, with our DFT code for the band gap and the permittivities, and pydefect 0.10.1 for the correction", "known_error": "Seven anion vacancies' levels were 0.2 eV from measured ones on average."}, "notes": ["Charges from +2 to −4 were calculated, in a supercell of 72 atoms whose images lie 9.8 Å apart. There, at one mean-value k-point, away from Γ, VASP relaxed 14 defect structures with PBEsol, and then, with r²SCAN, the best at each charge that the defect held. A relaxation stops, often at its first step in the second functional, once it is predicted to gain under 4 meV more in the first or 8 meV in the second, and that gain is counted. One that runs out of steps may have up to 50 meV left. The size correction (after Kumagai and Oba) uses a static permittivity of 12.2 to 13.9 by axis.", "A charge more negative than −2 would be unusual for this defect, and isn't counted.", "The remaining notes are on the crystal's structure and ground state.", "The gap in r²SCAN is typically 20 to 30% too narrow, by our tests."], "caution": "Some of these results are doubtful; see the notes after them.", "structure": {"cell": {"a": 6.901, "c": 11.206}, "sites": [["Ba", "4a", 0, 0, 0.25], ["Sr", "8h", 0.1688, 0.6688, 0], ["Al", "4b", 0, 0.5, 0.25], ["O", "16l", 0.1385, 0.6385, 0.3535], ["F", "4c", 0, 0, 0]], "relaxed_in": "r²SCAN", "starting_structure": "a calculated one from the Materials Cloud three-dimensional crystals database, as copied in the data set Massive Atomic Diversity"}, "values": {"host_band_gap_eV": 7.86, "stable_charges": [2, 1, 0, -1, -2], "further_charges_may_be_stable": true, "transition_levels": [{"charges": "+2/+1", "above_valence_band_eV": 3.65, "below_conduction_band_eV": 4.21}, {"charges": "+1/0", "above_valence_band_eV": 4.52, "below_conduction_band_eV": 3.34}, {"charges": "0/-1", "above_valence_band_eV": 7.25, "below_conduction_band_eV": 0.61}, {"charges": "-1/-2", "above_valence_band_eV": 7.56, "below_conduction_band_eV": 0.31}]}, "ground_state": {"method": "r²SCAN", "program": "our DFT code", "energy_above_hull_meV_per_atom": 0, "magnetic_order": "none"}, "notes_on_the_results": {"notes": ["VASP then ran DD-RSH-CAM on seven of the defect's structures and on the perfect cell, with the atoms held. Those are the states that were stable in r²SCAN or might become so, and the hybrid hasn't tested any other charge. The valence-band top is the perfect cell's highest level, moved by r²SCAN's step from its k-point to the true top, and the gap of 7.9 eV is DD-RSH-CAM's by our DFT code. DD-RSH-CAM's share of exact exchange falls from 100% at short range to 30% at long range, which is the inverse of the crystal's electronic permittivity, and is half way between at 0.3 Å.", "As the Fermi level rises through the gap, the defect's charge seems to go from +2 to +1, then 0, then −1, then −2, then −3. (+2/+1) lies 3.65 eV above the valence-band top and 4.21 eV below the conduction-band bottom. (+1/0) lies 4.52 eV above the valence-band top and 3.34 eV below the conduction-band bottom. (0/−1) lies 7.25 eV above the valence-band top and 0.61 eV below the conduction-band bottom. (−1/−2) lies 7.56 eV above the valence-band top and 0.31 eV below the conduction-band bottom. (−2/−3) isn't settled, and came out 7.80 eV above the valence-band top and 0.06 eV below the conduction-band bottom.", "Counting from the valence-band top, the study from r²SCAN's energies, in HSE06's gap of 6.1 eV, has (+2/+1) at 2.39 eV; (+1/0) at 3.35 eV; (0/−1) at 5.93 eV. That puts (+2/+1) 3.72 eV, (+1/0) 2.77 eV and (0/−1) 0.19 eV below HSE06's conduction-band bottom.", "At a charge of +2, its nearest Al (at first 1.78 Å away) moves about 0.4 Å outwards. At a charge of +1, with one unpaired electron and 62% of the atoms' spin on one Al and three O, its nearest Al (at first 1.78 Å away) moves about 0.1 Å outwards. At a charge of 0, its nearest Al (at first 1.78 Å away) moves about 0.1 Å inwards. At a charge of −1, with one unpaired electron and 72% of the atoms' spin on two Sr, two Ba, one Al and two O, its nearest Al (at first 1.78 Å away) moves by under 0.05 Å on average. At a charge of −2, its nearest Al (at first 1.78 Å away) moves about 0.1 Å outwards.", "That near the conduction-band bottom, and at so high a charge, (−2/−3) may not lie in the gap at all, given the error of the correction for the cell's size. At a charge of −3 the defect has more electrons than its kind usually holds. The extra electrons may be trapped on the host's atoms beside it, and no run shows whether they would be lower if trapped far away.", "In the study in r²SCAN, the last electron at a charge of −1 and −2 is bound hardly more deeply, if at all, than one that traps itself in the perfect crystal, which gains perhaps 0.17 eV with its self-interaction avoided. So it may belong or pass to the host, and those charges may not be stable. In our tests on nine oxides of Zn, Cd or main-group metals, DD-RSH-CAM's gap was always wider than the measured one, by 0.7 eV on average. So this gap may be too wide, and levels may lie nearer one edge or both than is given."]}, "run_times": {"this_property": ["Our DFT code, r²SCAN DFPT permittivity and Born charges with their ground state (18 atoms, 32 k-points, further k-points of its own for the field's response): 10 s on 16 vCPUs (AMD EPYC).", "Our DFT code, RPA@r²SCAN dielectric matrix at one q-point with its ground state (18 atoms, 4 k-points, 1,113 empty bands, 150 eV screening cutoff): 29 s on 16 vCPUs (AMD EPYC).", "Our DFT code, DD-RSH-CAM single point (18 atoms, 3×3×3 k-mesh): 29 s on 16 vCPUs (AMD EPYC).", "Our DFT code, DD-RSH-CAM's screened stand-in single point with band energies (18 atoms, 3×3×3 k-mesh, bands at 2 k-points): 48 s on 16 vCPUs (AMD EPYC).", "Our DFT code, r²SCAN single point (18 atoms, 32 k-points): 8 s on 4 vCPUs (AMD EPYC).", "Our DFT code, HSE06 single point with band energies (18 atoms, 3×3×3 k-mesh, bands at 2 k-points): 40 s on 16 vCPUs (AMD EPYC).", "Our DFT code, r²SCAN single point with band energies (18 atoms, 75 k-points, bands at 4 k-points): 9 s on 4 vCPUs (AMD EPYC).", "Our DFT code, r²SCAN DFPT Γ-point phonons, permittivity and Born charges with their ground state (18 atoms, 32 k-points, further k-points of its own for the field's response): 32 s on 16 vCPUs (AMD EPYC).", "pydefect, finite-size charge corrections, 25 runs: 2 to 4 s each on 4 vCPUs, summing to 62 s.", "Its runs, timed or not, include those on the perfect crystal, and the semilocal search for the defect's structures."]}}